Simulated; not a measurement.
{"series": "A molecule breaks one of a surface atom's bonds (the etchant: HF; the surface: amorphous SiO₂ with 4.1 OH per nm²; the site: 3; the bond: to *O (a back bond); the atom's end groups: F; the atom's bonds to the solid: 3)", "what_changes": "the proton's relay", "about": "These values are gathered from the members' own records, and the series may have further members that aren't given here. A pair of members is compared in the methods that have both. The methods disagree on it if two put it in opposite orders, each by more than any stated margin, and it's otherwise too close to tell if one is within that margin. Signs are counted likewise. A percentage is null where the mean size is within the margin. Agreement between methods doesn't show that they're right.", "quantities": [{"quantity": "the barrier from the lowest earlier minimum on the surface to the saddle, in eV", "methods_and_checks": ["Plane-wave PAW DFT on slabs in the DFT code, with no zero-point terms. A learned potential proposed the structures, r²SCAN+rVV10 converged them, and any other method is a single point on those. Where 17 saddles from the same search were set against experiments, mostly for small molecules on silicon and metals, r²SCAN+rVV10's energy from the gas was off by 0.38 eV on average (70% of their mean size), and too low in 16. Against seven measured activation energies of eliminations from silanes, halodisilanes and germanes in the gas, r²SCAN+rVV10 with zero-point terms was off by 0.18 eV on average (8%), and missed our mark on the changes between like reactions (0.28 eV off, or about 100% of their mean size). On those molecules ωB97M-V (7%) and CCSD(T) (5%) met our marks. The highest step of one atom's removal didn't predict the measured activation energies of eight whole etches of Si and SiO₂, and missed our mark. Three of those, all by halogens or their atoms, had a stage for which no path to a stable product was found, and the other five were off by 0.8 eV on average (about 80%). RPBE has no dispersion term, so can put a state that dispersion binds, as it does a large adsorbed molecule, far too high. The methods' agreement is therefore also counted without it. A value “on a cluster” is a hybrid's on the slab, corrected to the named method on a cluster that is cut from it, and so isn't independent of that hybrid's."], "members": [{"member": "HF", "note": "Its own record lists a doubt.", "r²SCAN+rVV10": 1.06, "CCSD(T) on a cluster": 1.29, "HSE06-D3(BJ)": 1.21, "rev-vdW-DF2": 1.09, "RPBE": 1.22, "ωB97M-V": 1.16}, {"member": "H₂O", "note": "Its own record lists a doubt.", "r²SCAN+rVV10": 0.65, "CCSD(T) on a cluster": 0.84, "HSE06-D3(BJ)": 0.78, "rev-vdW-DF2": 0.71, "RPBE": 0.87, "ωB97M-V": 0.74}, {"member": "NH₃", "note": "Its own record lists a doubt. In its adsorbed complex a proton is shared or has passed to a base.", "r²SCAN+rVV10": 0.56, "CCSD(T) on a cluster": 0.54, "HSE06-D3(BJ)": 0.65, "rev-vdW-DF2": 0.62, "RPBE": 0.8, "ωB97M-V": 0.49}, {"member": "a group of the surface", "note": "Its own record lists a doubt.", "r²SCAN+rVV10": 1.66, "CCSD(T) on a cluster": 1.79, "HSE06-D3(BJ)": 1.76, "rev-vdW-DF2": 1.63, "RPBE": 1.88, "ωB97M-V": 1.66}, {"member": "none", "note": "Its own record lists a doubt.", "r²SCAN+rVV10": 1.29, "CCSD(T) on a cluster": 1.44, "HSE06-D3(BJ)": 1.31, "rev-vdW-DF2": 1.19, "RPBE": 1.16, "ωB97M-V": 1.34}], "agreement": {"margin": 0.03, "all methods but CCSD(T) on a cluster and RPBE": {"on_each_member's_sign": {"agree": 5, "disagree": 0}, "on_each_pair's_order": {"agree": 10, "disagree": 0}}, "all methods": {"on_each_member's_sign": {"agree": 5, "disagree": 0}, "on_each_pair's_order": {"agree": 9, "disagree": 1}}, "HSE06-D3(BJ) against r²SCAN+rVV10": {"on_each_member's_sign": {"agree": 5, "disagree": 0}, "on_each_pair's_order": {"agree": 10, "disagree": 0}, "mean_difference": 0.098, "mean_absolute_difference_as_percent_of_the_mean_size": 9.4, "mean_absolute_difference_in_changes_between_members_as_percent_of_their_mean_size": 10.6}, "rev-vdW-DF2 against r²SCAN+rVV10": {"on_each_member's_sign": {"agree": 5, "disagree": 0}, "on_each_pair's_order": {"agree": 10, "disagree": 0}, "mean_difference": 0.004, "mean_absolute_difference_as_percent_of_the_mean_size": 5.4, "mean_absolute_difference_in_changes_between_members_as_percent_of_their_mean_size": 14.4}, "ωB97M-V against r²SCAN+rVV10": {"on_each_member's_sign": {"agree": 5, "disagree": 0}, "on_each_pair's_order": {"agree": 10, "disagree": 0}, "mean_difference": 0.034, "mean_absolute_difference_as_percent_of_the_mean_size": 5.9, "mean_absolute_difference_in_changes_between_members_as_percent_of_their_mean_size": 15.1}, "CCSD(T) on a cluster against r²SCAN+rVV10": {"on_each_member's_sign": {"agree": 5, "disagree": 0}, "on_each_pair's_order": {"agree": 10, "disagree": 0}, "mean_difference": 0.136, "mean_absolute_difference_as_percent_of_the_mean_size": 13.8, "mean_absolute_difference_in_changes_between_members_as_percent_of_their_mean_size": 19.7}, "RPBE against r²SCAN+rVV10": {"on_each_member's_sign": {"agree": 5, "disagree": 0}, "on_each_pair's_order": {"agree": 9, "disagree": 1}, "mean_difference": 0.142, "mean_absolute_difference_as_percent_of_the_mean_size": 18.6, "mean_absolute_difference_in_changes_between_members_as_percent_of_their_mean_size": 28.2}}}, {"quantity": "the largest rise on the whole way from the reactants to the products, any desorption included, in eV", "methods_and_checks": ["Plane-wave PAW DFT on slabs in the DFT code, with no zero-point terms. A learned potential proposed the structures, r²SCAN+rVV10 converged them, and any other method is a single point on those. Where 17 saddles from the same search were set against experiments, mostly for small molecules on silicon and metals, r²SCAN+rVV10's energy from the gas was off by 0.38 eV on average (70% of their mean size), and too low in 16. Against seven measured activation energies of eliminations from silanes, halodisilanes and germanes in the gas, r²SCAN+rVV10 with zero-point terms was off by 0.18 eV on average (8%), and missed our mark on the changes between like reactions (0.28 eV off, or about 100% of their mean size). On those molecules ωB97M-V (7%) and CCSD(T) (5%) met our marks. The highest step of one atom's removal didn't predict the measured activation energies of eight whole etches of Si and SiO₂, and missed our mark. Three of those, all by halogens or their atoms, had a stage for which no path to a stable product was found, and the other five were off by 0.8 eV on average (about 80%). RPBE has no dispersion term, so can put a state that dispersion binds, as it does a large adsorbed molecule, far too high. The methods' agreement is therefore also counted without it. A value “on a cluster” is a hybrid's on the slab, corrected to the named method on a cluster that is cut from it, and so isn't independent of that hybrid's."], "members": [{"member": "HF", "note": "Its own record lists a doubt.", "r²SCAN+rVV10": 1.06, "CCSD(T) on a cluster": 1.29, "HSE06-D3(BJ)": 1.21, "rev-vdW-DF2": 1.09, "RPBE": 1.22, "ωB97M-V": 1.16}, {"member": "H₂O", "note": "Its own record lists a doubt.", "r²SCAN+rVV10": 0.65, "CCSD(T) on a cluster": 0.84, "HSE06-D3(BJ)": 0.78, "rev-vdW-DF2": 0.71, "RPBE": 0.87, "ωB97M-V": 0.74}, {"member": "NH₃", "note": "Its own record lists a doubt. In its adsorbed complex a proton is shared or has passed to a base. It includes the relay's own desorption. In r²SCAN+rVV10 its surface after the step lies 0.58 eV above the lowest product found, so a better way to the gas may need up to that much less.", "r²SCAN+rVV10": 0.76, "CCSD(T) on a cluster": 0.68, "HSE06-D3(BJ)": 0.75, "rev-vdW-DF2": 0.78, "RPBE": 0.8, "ωB97M-V": 0.69}, {"member": "a group of the surface", "note": "Its own record lists a doubt.", "r²SCAN+rVV10": 1.66, "CCSD(T) on a cluster": 1.79, "HSE06-D3(BJ)": 1.76, "rev-vdW-DF2": 1.63, "RPBE": 1.88, "ωB97M-V": 1.66}, {"member": "none", "note": "Its own record lists a doubt.", "r²SCAN+rVV10": 1.29, "CCSD(T) on a cluster": 1.44, "HSE06-D3(BJ)": 1.31, "rev-vdW-DF2": 1.19, "RPBE": 1.16, "ωB97M-V": 1.34}], "agreement": {"margin": 0.03, "all methods but CCSD(T) on a cluster and RPBE": {"on_each_member's_sign": {"agree": 5, "disagree": 0}, "on_each_pair's_order": {"agree": 9, "disagree": 1}}, "all methods": {"on_each_member's_sign": {"agree": 5, "disagree": 0}, "on_each_pair's_order": {"agree": 8, "disagree": 2}}, "HSE06-D3(BJ) against r²SCAN+rVV10": {"on_each_member's_sign": {"agree": 5, "disagree": 0}, "on_each_pair's_order": {"agree": 9, "disagree": 0, "too_close_to_tell": 1}, "mean_difference": 0.078, "mean_absolute_difference_as_percent_of_the_mean_size": 7.6, "mean_absolute_difference_in_changes_between_members_as_percent_of_their_mean_size": 16.9}, "rev-vdW-DF2 against r²SCAN+rVV10": {"on_each_member's_sign": {"agree": 5, "disagree": 0}, "on_each_pair's_order": {"agree": 10, "disagree": 0}, "mean_difference": -0.004, "mean_absolute_difference_as_percent_of_the_mean_size": 4.4, "mean_absolute_difference_in_changes_between_members_as_percent_of_their_mean_size": 14.9}, "ωB97M-V against r²SCAN+rVV10": {"on_each_member's_sign": {"agree": 5, "disagree": 0}, "on_each_pair's_order": {"agree": 9, "disagree": 1}, "mean_difference": 0.034, "mean_absolute_difference_as_percent_of_the_mean_size": 5.7, "mean_absolute_difference_in_changes_between_members_as_percent_of_their_mean_size": 16.9}, "CCSD(T) on a cluster against r²SCAN+rVV10": {"on_each_member's_sign": {"agree": 5, "disagree": 0}, "on_each_pair's_order": {"agree": 9, "disagree": 1}, "mean_difference": 0.124, "mean_absolute_difference_as_percent_of_the_mean_size": 14.4, "mean_absolute_difference_in_changes_between_members_as_percent_of_their_mean_size": 26.7}, "RPBE against r²SCAN+rVV10": {"on_each_member's_sign": {"agree": 5, "disagree": 0}, "on_each_pair's_order": {"agree": 8, "disagree": 2}, "mean_difference": 0.102, "mean_absolute_difference_as_percent_of_the_mean_size": 14.2, "mean_absolute_difference_in_changes_between_members_as_percent_of_their_mean_size": 34.5}}}, {"quantity": "the saddle's energy from the gas, in eV", "methods_and_checks": ["Plane-wave PAW DFT on slabs in the DFT code, with no zero-point terms. A learned potential proposed the structures, r²SCAN+rVV10 converged them, and any other method is a single point on those. Where 17 saddles from the same search were set against experiments, mostly for small molecules on silicon and metals, r²SCAN+rVV10's energy from the gas was off by 0.38 eV on average (70% of their mean size), and too low in 16. Against seven measured activation energies of eliminations from silanes, halodisilanes and germanes in the gas, r²SCAN+rVV10 with zero-point terms was off by 0.18 eV on average (8%), and missed our mark on the changes between like reactions (0.28 eV off, or about 100% of their mean size). On those molecules ωB97M-V (7%) and CCSD(T) (5%) met our marks. The highest step of one atom's removal didn't predict the measured activation energies of eight whole etches of Si and SiO₂, and missed our mark. Three of those, all by halogens or their atoms, had a stage for which no path to a stable product was found, and the other five were off by 0.8 eV on average (about 80%). RPBE has no dispersion term, so can put a state that dispersion binds, as it does a large adsorbed molecule, far too high. The methods' agreement is therefore also counted without it. A value “on a cluster” is a hybrid's on the slab, corrected to the named method on a cluster that is cut from it, and so isn't independent of that hybrid's."], "members": [{"member": "HF", "note": "Its own record lists a doubt.", "r²SCAN+rVV10": -0.16, "CCSD(T) on a cluster": 0.24, "HSE06-D3(BJ)": 0.06, "rev-vdW-DF2": -0.08, "RPBE": 0.45, "ωB97M-V": 0.09}, {"member": "H₂O", "note": "Its own record lists a doubt.", "r²SCAN+rVV10": -0.7, "CCSD(T) on a cluster": -0.34, "HSE06-D3(BJ)": -0.49, "rev-vdW-DF2": -0.59, "RPBE": 0.12, "ωB97M-V": -0.47}, {"member": "NH₃", "note": "Its own record lists a doubt. In its adsorbed complex a proton is shared or has passed to a base.", "r²SCAN+rVV10": -1.19, "CCSD(T) on a cluster": -0.87, "HSE06-D3(BJ)": -0.98, "rev-vdW-DF2": -1.06, "RPBE": -0.25, "ωB97M-V": -1.0}, {"member": "a group of the surface", "note": "Its own record lists a doubt.", "r²SCAN+rVV10": 0.96, "CCSD(T) on a cluster": 1.19, "HSE06-D3(BJ)": 1.17, "rev-vdW-DF2": 1.04, "RPBE": 1.59, "ωB97M-V": 1.05}, {"member": "none", "note": "Its own record lists a doubt.", "r²SCAN+rVV10": 0.59, "CCSD(T) on a cluster": 0.84, "HSE06-D3(BJ)": 0.73, "rev-vdW-DF2": 0.6, "RPBE": 0.87, "ωB97M-V": 0.72}], "agreement": {"margin": 0.03, "all methods but CCSD(T) on a cluster and RPBE": {"on_each_member's_sign": {"agree": 4, "disagree": 1}, "on_each_pair's_order": {"agree": 10, "disagree": 0}}, "all methods": {"on_each_member's_sign": {"agree": 3, "disagree": 2}, "on_each_pair's_order": {"agree": 10, "disagree": 0}}, "HSE06-D3(BJ) against r²SCAN+rVV10": {"on_each_member's_sign": {"agree": 4, "disagree": 1}, "on_each_pair's_order": {"agree": 10, "disagree": 0}, "mean_difference": 0.198, "mean_absolute_difference_as_percent_of_the_mean_size": 27.5, "mean_absolute_difference_in_changes_between_members_as_percent_of_their_mean_size": 2.9}, "rev-vdW-DF2 against r²SCAN+rVV10": {"on_each_member's_sign": {"agree": 5, "disagree": 0}, "on_each_pair's_order": {"agree": 10, "disagree": 0}, "mean_difference": 0.082, "mean_absolute_difference_as_percent_of_the_mean_size": 11.4, "mean_absolute_difference_in_changes_between_members_as_percent_of_their_mean_size": 4.8}, "ωB97M-V against r²SCAN+rVV10": {"on_each_member's_sign": {"agree": 4, "disagree": 1}, "on_each_pair's_order": {"agree": 10, "disagree": 0}, "mean_difference": 0.178, "mean_absolute_difference_as_percent_of_the_mean_size": 24.7, "mean_absolute_difference_in_changes_between_members_as_percent_of_their_mean_size": 7.5}, "CCSD(T) on a cluster against r²SCAN+rVV10": {"on_each_member's_sign": {"agree": 4, "disagree": 1}, "on_each_pair's_order": {"agree": 10, "disagree": 0}, "mean_difference": 0.312, "mean_absolute_difference_as_percent_of_the_mean_size": 43.3, "mean_absolute_difference_in_changes_between_members_as_percent_of_their_mean_size": 8.1}, "RPBE against r²SCAN+rVV10": {"on_each_member's_sign": {"agree": 3, "disagree": 2}, "on_each_pair's_order": {"agree": 10, "disagree": 0}, "mean_difference": 0.656, "mean_absolute_difference_as_percent_of_the_mean_size": 91.1, "mean_absolute_difference_in_changes_between_members_as_percent_of_their_mean_size": 27.4}}}, {"quantity": "the adsorption energy, in eV", "methods_and_checks": ["Plane-wave PAW DFT on slabs in the DFT code, with no zero-point terms. A learned potential proposed the structures, r²SCAN+rVV10 converged them, and any other method is a single point on those. Where 17 saddles from the same search were set against experiments, mostly for small molecules on silicon and metals, r²SCAN+rVV10's energy from the gas was off by 0.38 eV on average (70% of their mean size), and too low in 16. Against seven measured activation energies of eliminations from silanes, halodisilanes and germanes in the gas, r²SCAN+rVV10 with zero-point terms was off by 0.18 eV on average (8%), and missed our mark on the changes between like reactions (0.28 eV off, or about 100% of their mean size). On those molecules ωB97M-V (7%) and CCSD(T) (5%) met our marks. The highest step of one atom's removal didn't predict the measured activation energies of eight whole etches of Si and SiO₂, and missed our mark. Three of those, all by halogens or their atoms, had a stage for which no path to a stable product was found, and the other five were off by 0.8 eV on average (about 80%). RPBE has no dispersion term, so can put a state that dispersion binds, as it does a large adsorbed molecule, far too high. The methods' agreement is therefore also counted without it. A value “on a cluster” is a hybrid's on the slab, corrected to the named method on a cluster that is cut from it, and so isn't independent of that hybrid's."], "members": [{"member": "HF", "note": "Its own record lists a doubt.", "r²SCAN+rVV10": -1.22, "CCSD(T) on a cluster": -1.05, "HSE06-D3(BJ)": -1.15, "rev-vdW-DF2": -1.17, "RPBE": -0.77, "ωB97M-V": -1.07}, {"member": "H₂O", "note": "Its own record lists a doubt.", "r²SCAN+rVV10": -1.34, "CCSD(T) on a cluster": -1.18, "HSE06-D3(BJ)": -1.27, "rev-vdW-DF2": -1.29, "RPBE": -0.75, "ωB97M-V": -1.21}, {"member": "NH₃", "note": "Its own record lists a doubt. In its adsorbed complex a proton is shared or has passed to a base.", "r²SCAN+rVV10": -1.75, "CCSD(T) on a cluster": -1.41, "HSE06-D3(BJ)": -1.63, "rev-vdW-DF2": -1.68, "RPBE": -1.05, "ωB97M-V": -1.49}, {"member": "a group of the surface", "note": "Its own record lists a doubt.", "r²SCAN+rVV10": -0.69, "CCSD(T) on a cluster": -0.61, "HSE06-D3(BJ)": -0.59, "rev-vdW-DF2": -0.59, "RPBE": -0.29, "ωB97M-V": -0.62}, {"member": "none", "note": "Its own record lists a doubt.", "r²SCAN+rVV10": -0.69, "CCSD(T) on a cluster": -0.61, "HSE06-D3(BJ)": -0.59, "rev-vdW-DF2": -0.59, "RPBE": -0.29, "ωB97M-V": -0.62}], "agreement": {"margin": 0.03, "all methods but CCSD(T) on a cluster and RPBE": {"on_each_member's_sign": {"agree": 5, "disagree": 0}, "on_each_pair's_order": {"agree": 9, "disagree": 0, "too_close_to_tell": 1}}, "all methods": {"on_each_member's_sign": {"agree": 5, "disagree": 0}, "on_each_pair's_order": {"agree": 8, "disagree": 0, "too_close_to_tell": 2}}, "HSE06-D3(BJ) against r²SCAN+rVV10": {"on_each_member's_sign": {"agree": 5, "disagree": 0}, "on_each_pair's_order": {"agree": 9, "disagree": 0, "too_close_to_tell": 1}, "mean_difference": 0.092, "mean_absolute_difference_as_percent_of_the_mean_size": 8.1, "mean_absolute_difference_in_changes_between_members_as_percent_of_their_mean_size": 4.7}, "rev-vdW-DF2 against r²SCAN+rVV10": {"on_each_member's_sign": {"agree": 5, "disagree": 0}, "on_each_pair's_order": {"agree": 9, "disagree": 0, "too_close_to_tell": 1}, "mean_difference": 0.074, "mean_absolute_difference_as_percent_of_the_mean_size": 6.5, "mean_absolute_difference_in_changes_between_members_as_percent_of_their_mean_size": 5.4}, "ωB97M-V against r²SCAN+rVV10": {"on_each_member's_sign": {"agree": 5, "disagree": 0}, "on_each_pair's_order": {"agree": 9, "disagree": 0, "too_close_to_tell": 1}, "mean_difference": 0.136, "mean_absolute_difference_as_percent_of_the_mean_size": 12.0, "mean_absolute_difference_in_changes_between_members_as_percent_of_their_mean_size": 16.6}, "CCSD(T) on a cluster against r²SCAN+rVV10": {"on_each_member's_sign": {"agree": 5, "disagree": 0}, "on_each_pair's_order": {"agree": 9, "disagree": 0, "too_close_to_tell": 1}, "mean_difference": 0.166, "mean_absolute_difference_as_percent_of_the_mean_size": 14.6, "mean_absolute_difference_in_changes_between_members_as_percent_of_their_mean_size": 22.0}, "RPBE against r²SCAN+rVV10": {"on_each_member's_sign": {"agree": 5, "disagree": 0}, "on_each_pair's_order": {"agree": 8, "disagree": 0, "too_close_to_tell": 2}, "mean_difference": 0.508, "mean_absolute_difference_as_percent_of_the_mean_size": 44.6, "mean_absolute_difference_in_changes_between_members_as_percent_of_their_mean_size": 28.5}}}, {"quantity": "the reaction energy, in eV", "methods_and_checks": ["Plane-wave PAW DFT on slabs in the DFT code, with no zero-point terms. A learned potential proposed the structures, r²SCAN+rVV10 converged them, and any other method is a single point on those. Where 17 saddles from the same search were set against experiments, mostly for small molecules on silicon and metals, r²SCAN+rVV10's energy from the gas was off by 0.38 eV on average (70% of their mean size), and too low in 16. Against seven measured activation energies of eliminations from silanes, halodisilanes and germanes in the gas, r²SCAN+rVV10 with zero-point terms was off by 0.18 eV on average (8%), and missed our mark on the changes between like reactions (0.28 eV off, or about 100% of their mean size). On those molecules ωB97M-V (7%) and CCSD(T) (5%) met our marks. The highest step of one atom's removal didn't predict the measured activation energies of eight whole etches of Si and SiO₂, and missed our mark. Three of those, all by halogens or their atoms, had a stage for which no path to a stable product was found, and the other five were off by 0.8 eV on average (about 80%). RPBE has no dispersion term, so can put a state that dispersion binds, as it does a large adsorbed molecule, far too high. The methods' agreement is therefore also counted without it. A value “on a cluster” is a hybrid's on the slab, corrected to the named method on a cluster that is cut from it, and so isn't independent of that hybrid's. A relay comes back unchanged, so it can't change this energy. Any differences here only show which forms of the surface and the product each case's search found."], "members": [{"member": "HF", "note": "Its own record lists a doubt. It's to the lowest product found, which is at another bond or site than the path. The path's own is -1.14 eV in r²SCAN+rVV10.", "r²SCAN+rVV10": -1.65, "CCSD(T) on a cluster": -1.58, "HSE06-D3(BJ)": -1.54, "rev-vdW-DF2": -1.52, "RPBE": -1.3, "ωB97M-V": -1.61}, {"member": "H₂O", "note": "Its own record lists a doubt. It's to the lowest product found, which is at another bond or site than the path. The path's own is -1.13 eV in r²SCAN+rVV10.", "r²SCAN+rVV10": -1.66, "CCSD(T) on a cluster": -1.59, "HSE06-D3(BJ)": -1.54, "rev-vdW-DF2": -1.52, "RPBE": -1.3, "ωB97M-V": -1.61}, {"member": "NH₃", "note": "Its own record lists a doubt. In its adsorbed complex a proton is shared or has passed to a base. It's to the lowest product found, which is at another bond or site than the path. The path's own is -1.08 eV in r²SCAN+rVV10.", "r²SCAN+rVV10": -1.66, "CCSD(T) on a cluster": -1.59, "HSE06-D3(BJ)": -1.54, "rev-vdW-DF2": -1.53, "RPBE": -1.3, "ωB97M-V": -1.61}, {"member": "a group of the surface", "note": "Its own record lists a doubt. It's to the lowest product found. The path's own is -1.50 eV in r²SCAN+rVV10.", "r²SCAN+rVV10": -1.66, "CCSD(T) on a cluster": -1.6, "HSE06-D3(BJ)": -1.54, "rev-vdW-DF2": -1.53, "RPBE": -1.3, "ωB97M-V": -1.61}, {"member": "none", "note": "Its own record lists a doubt. It's to the lowest product found, which is at another bond or site than the path. The path's own is -1.13 eV in r²SCAN+rVV10.", "r²SCAN+rVV10": -1.66, "CCSD(T) on a cluster": -1.59, "HSE06-D3(BJ)": -1.54, "rev-vdW-DF2": -1.53, "RPBE": -1.3, "ωB97M-V": -1.61}], "agreement": {"margin": 0.03, "all methods but CCSD(T) on a cluster and RPBE": {"on_each_member's_sign": {"agree": 5, "disagree": 0}, "on_each_pair's_order": {"agree": 0, "disagree": 0, "too_close_to_tell": 10}}, "all methods": {"on_each_member's_sign": {"agree": 5, "disagree": 0}, "on_each_pair's_order": {"agree": 0, "disagree": 0, "too_close_to_tell": 10}}, "HSE06-D3(BJ) against r²SCAN+rVV10": {"on_each_member's_sign": {"agree": 5, "disagree": 0}, "on_each_pair's_order": {"agree": 0, "disagree": 0, "too_close_to_tell": 10}, "mean_difference": 0.118, "mean_absolute_difference_as_percent_of_the_mean_size": 7.1, "mean_absolute_difference_in_changes_between_members_as_percent_of_their_mean_size": null}, "rev-vdW-DF2 against r²SCAN+rVV10": {"on_each_member's_sign": {"agree": 5, "disagree": 0}, "on_each_pair's_order": {"agree": 0, "disagree": 0, "too_close_to_tell": 10}, "mean_difference": 0.132, "mean_absolute_difference_as_percent_of_the_mean_size": 8.0, "mean_absolute_difference_in_changes_between_members_as_percent_of_their_mean_size": null}, "ωB97M-V against r²SCAN+rVV10": {"on_each_member's_sign": {"agree": 5, "disagree": 0}, "on_each_pair's_order": {"agree": 0, "disagree": 0, "too_close_to_tell": 10}, "mean_difference": 0.048, "mean_absolute_difference_as_percent_of_the_mean_size": 2.9, "mean_absolute_difference_in_changes_between_members_as_percent_of_their_mean_size": null}, "CCSD(T) on a cluster against r²SCAN+rVV10": {"on_each_member's_sign": {"agree": 5, "disagree": 0}, "on_each_pair's_order": {"agree": 0, "disagree": 0, "too_close_to_tell": 10}, "mean_difference": 0.068, "mean_absolute_difference_as_percent_of_the_mean_size": 4.1, "mean_absolute_difference_in_changes_between_members_as_percent_of_their_mean_size": null}, "RPBE against r²SCAN+rVV10": {"on_each_member's_sign": {"agree": 5, "disagree": 0}, "on_each_pair's_order": {"agree": 0, "disagree": 0, "too_close_to_tell": 10}, "mean_difference": 0.358, "mean_absolute_difference_as_percent_of_the_mean_size": 21.6, "mean_absolute_difference_in_changes_between_members_as_percent_of_their_mean_size": null}}}]}